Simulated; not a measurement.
{"conductor": "Ir (fcc)", "boundary": "Σ85 (760)[001] symmetric tilt boundary", "disorientation_deg": 8.8, "series": ["The resistance of grain boundaries in Ir (fcc): symmetric tilt about [001]", "The resistance of the Σ85 (760)[001] symmetric tilt boundary in cubic conductors"], "method": "Landauer transmission at zero bias between two semi-infinite perfect crystals, from plane-wave PAW DFT in our DFT code, in r²SCAN, PBEsol, LAK (the meta-GGA of Lebeda, Aschebrock and Kümmel) and PBEsol+SOC (with spin–orbit coupling), all on one structure. The junction's potential comes from a slab of 273 atoms, with about 15 Å or more of each crystal, k-points that span 38 Å or more, a Gaussian smearing of 0.1 eV and no search for lower electronic states. Each crystal's potential comes from a bulk run of its own. The plane waves fade out smoothly around 570 eV in r²SCAN, 330 eV in PBEsol, 570 eV in LAK and 330 eV in PBEsol+SOC. The conductance per area, G, is averaged over the electrons' energies at 300 K, with the atoms at rest, and is summed over 291 inequivalent k-points in r²SCAN, which the program refined. With G₁ and G₂ the perfect crystals' ballistic conductances, the specific resistance is 1/G − (1/G₁ + 1/G₂)/2, a formula that takes the arriving electrons' directions to be randomised. 1 fΩ m² is 10⁻¹⁵ Ω m². In r²SCAN, PBEsol, LAK and PBEsol+SOC we left out the program's second self-consistent run, at 300 K and on refined k-points.", "structure_found_by": "The clean boundary is flat, ordered and at 0 K. 10,118 trials on interatomic potentials, ranked by the learned potential PET-MAD, proposed its forms. r²SCAN relaxed the best in a periodic bicrystal, whose boundaries are about 15 Å apart, and this is the lowest that ended soundly, or the simplest that ties with it. It was then set between two perfect crystals at r²SCAN's lattice, which were held at the offset of that bicrystal's grains, and r²SCAN relaxed the 27 Å between them again, in a slab with about 7 Å or more of each.", "tests": "On 15 ordered grain boundaries in 11 conductors, 25 Å of each crystal in the slab changed the resistance by at most 0.5%. Relaxing a region about 10 Å thicker around each of those boundaries changed its resistance by at most 2%. As a second code, SIESTA with TBtrans repeated 200 of our smaller ordered boundaries in PBEsol, on the same structures and by the same formula. Of those, 95 had a guest, and 183 were drawn at random. It gave no result on 2 more. Our DFT code's whole resistance differed from SIESTA's by a median 1.3%, and by at most 20%.", "lab_check": "This method missed its lab check. As a share of what measured polycrystals show for each boundary crossed, which is itself uncertain by up to twofold, the median resistance of clean coincidence boundaries was about 90% in Al, 20% in Cu and 20% in Ni. Against less certain measurements it was about 50% in Au and 80% in Mo. Aluminium's coherent twin resisted 9 times as much as in its one measurement, in each of two programs. Earlier studies by this method missed too, as real boundaries in bulk metals resisted more than the calculated ones.", "doubts": ["Some of these results are doubtful; see the notes after them."], "results": {"r²SCAN": {"specific_resistance_fOhm_m2": 0.166, "conductance_per_fOhm_m2": 1.512, "perfect_crystal's_ballistic_conductance_per_fOhm_m2": 2.02, "percent_of_channels_reflected": 25.0, "program's_estimate_of_the_k_sum's_error_in_the_conductance_percent": 0.9}, "PBEsol": {"specific_resistance_fOhm_m2": 0.164, "conductance_per_fOhm_m2": 1.523, "perfect_crystal's_ballistic_conductance_per_fOhm_m2": 2.03, "percent_of_channels_reflected": 25.0, "program's_estimate_of_the_k_sum's_error_in_the_conductance_percent": 0.9}, "LAK": {"specific_resistance_fOhm_m2": 0.171, "conductance_per_fOhm_m2": 1.483, "perfect_crystal's_ballistic_conductance_per_fOhm_m2": 1.99, "percent_of_channels_reflected": 25.4, "program's_estimate_of_the_k_sum's_error_in_the_conductance_percent": 0.8}, "PBEsol+SOC": {"specific_resistance_fOhm_m2": 0.182, "conductance_per_fOhm_m2": 1.426, "perfect_crystal's_ballistic_conductance_per_fOhm_m2": 1.93, "percent_of_channels_reflected": 26.0, "program's_estimate_of_the_k_sum's_error_in_the_conductance_percent": 0.9}}, "range_across_methods_as_percent_of_their_mean": 10.4, "resistivity_that_one_such_boundary_across_a_line_every_10_nm_would_add_uOhm_cm": {"r²SCAN": 1.66, "PBEsol": 1.64, "LAK": 1.71, "PBEsol+SOC": 1.82}, "copper_calculated_likewise": {"boundary": "Σ85 (760)[001] symmetric tilt boundary", "specific_resistance_fOhm_m2": {"r²SCAN": 0.0456, "PBEsol": 0.0453, "LAK": 0.0469}, "this_boundary's_over_that": {"r²SCAN": 3.6, "PBEsol": 3.6, "LAK": 3.6}}, "the_boundary": {"about": "In r²SCAN, for the clean boundary in the periodic bicrystal. A bond joins atoms within 3.28 Å. An atom is disturbed if its neighbours lie, as a root mean square, over a tenth of the shortest bond from their places in either grain. The grains are distorted even in their middles, so the bicrystal's two boundaries interact. ", "lattice_constants_A": [3.845, 3.845, 3.845], "energy_J_m2": 1.464, "excess_volume_A3_per_A2": 0.18, "repeat's_area_A2": 68.2, "the_boundary's_plane_is": "no mirror or glide plane", "disturbed_atoms_per_nm2": 13.2, "net_bonds_missing_per_nm2": 8.8, "shortest_distances_A": {"bicrystal": {"Ir–Ir": 2.49}, "bulk": {"Ir–Ir": 2.72}}}, "its_electrons": {"method": "r²SCAN", "percent_reflected_at_0.15_eV_below_the_Fermi_level_at_it_and_0.15_eV_above": [25, 25, 25], "least_and_most_Bader_charge_e": {"between_the_crystals": {"Ir": [-0.04, 0.03]}, "in_the_lower_crystal": {"Ir": 0.0}}}, "structure": {"repeat_in_the_plane_A": [[3.845, 0.0, 0.0], [1.9225, 17.7245, 0.0]], "lower_crystal": {"fills_the_heights_below_A": 1.417, "vectors_A": [[-3.845, 0.0, 0.0], [1.9225, -17.7245, 0.0], [0.0, 2.7108, 0.2085]], "atoms_A": [["Ir", 4.806, 15.695, 7.36]]}, "atoms_between_A": [["Ir", 4.806, 10.703, 1.521], ["Ir", 4.806, 13.406, 1.736], ["Ir", 4.806, 16.107, 1.939], ["Ir", 2.884, 1.089, 2.138], ["Ir", 2.884, 3.807, 2.33], ["Ir", 2.884, 6.53, 2.547], ["Ir", 2.884, 9.248, 2.766], ["Ir", 2.884, 11.953, 2.992], ["Ir", 2.884, 14.652, 3.207], ["Ir", 2.884, 17.356, 3.402], ["Ir", 0.961, 2.345, 3.586], ["Ir", 0.961, 5.069, 3.781], ["Ir", 0.961, 7.797, 3.996], ["Ir", 4.806, 10.508, 4.235], ["Ir", 4.806, 13.206, 4.463], ["Ir", 4.806, 15.903, 4.659], ["Ir", 2.884, 0.886, 4.841], ["Ir", 2.884, 3.605, 5.02], ["Ir", 2.884, 6.339, 5.229], ["Ir", 2.884, 9.064, 5.48], ["Ir", 2.884, 11.762, 5.729], ["Ir", 2.884, 14.452, 5.945], ["Ir", 2.884, 17.149, 6.121], ["Ir", 0.961, 2.139, 6.278], ["Ir", 0.961, 4.87, 6.456], ["Ir", 0.961, 7.607, 6.678], ["Ir", 4.806, 10.319, 6.966], ["Ir", 4.806, 13.008, 7.212], ["Ir", 4.806, 15.698, 7.398], ["Ir", 2.884, 0.678, 7.551], ["Ir", 2.884, 3.4, 7.697], ["Ir", 2.884, 6.144, 7.887], ["Ir", 2.884, 8.878, 8.183], ["Ir", 2.884, 11.571, 8.465], ["Ir", 2.884, 14.249, 8.686], ["Ir", 2.884, 16.941, 8.839], ["Ir", 0.961, 1.934, 8.961], ["Ir", 0.961, 4.673, 9.114], ["Ir", 0.961, 7.418, 9.331], ["Ir", 4.806, 10.138, 9.708], ["Ir", 4.806, 12.811, 9.983], ["Ir", 4.806, 15.491, 10.149], ["Ir", 2.884, 0.472, 10.258], ["Ir", 2.884, 3.193, 10.358], ["Ir", 2.884, 5.952, 10.523], ["Ir", 2.884, 8.698, 10.877], ["Ir", 2.884, 11.376, 11.235], ["Ir", 2.884, 14.046, 11.463], ["Ir", 2.884, 16.745, 11.576], ["Ir", 0.961, 1.742, 11.645], ["Ir", 0.961, 4.475, 11.745], ["Ir", 0.961, 7.234, 11.943], ["Ir", 4.806, 9.934, 12.452], ["Ir", 4.806, 12.583, 12.811], ["Ir", 4.806, 15.295, 12.917], ["Ir", 2.884, 0.302, 12.968], ["Ir", 2.884, 3.017, 13.016], ["Ir", 2.884, 5.763, 13.121], ["Ir", 2.884, 8.506, 13.624], ["Ir", 2.884, 11.112, 14.121], ["Ir", 2.884, 13.855, 14.278], ["Ir", 2.884, 16.599, 14.319], ["Ir", 0.961, 1.597, 14.336], ["Ir", 0.961, 4.304, 14.367], ["Ir", 0.961, 6.969, 14.465], ["Ir", 2.884, 5.626, 15.681], ["Ir", 2.884, 2.943, 15.681], ["Ir", 2.884, 0.233, 15.681], ["Ir", 4.806, 15.19, 15.678], ["Ir", 4.806, 12.389, 15.671], ["Ir", 4.806, 9.598, 15.318], ["Ir", 0.961, 7.048, 16.881], ["Ir", 0.961, 4.325, 17.002], ["Ir", 0.961, 1.61, 17.03], ["Ir", 2.884, 16.596, 17.046], ["Ir", 2.884, 13.832, 17.067], ["Ir", 2.884, 10.997, 17.132], ["Ir", 2.884, 8.463, 17.876], ["Ir", 2.884, 5.78, 18.238], ["Ir", 2.884, 3.025, 18.349], ["Ir", 2.884, 0.307, 18.396], ["Ir", 4.806, 15.3, 18.437], ["Ir", 4.806, 12.56, 18.528], ["Ir", 4.806, 9.957, 18.936], ["Ir", 0.961, 7.27, 19.414], ["Ir", 0.961, 4.498, 19.615], ["Ir", 0.961, 1.762, 19.713], ["Ir", 2.884, 16.758, 19.778], ["Ir", 2.884, 14.039, 19.862], ["Ir", 2.884, 11.398, 20.139], ["Ir", 2.884, 8.727, 20.521], ["Ir", 2.884, 5.987, 20.838], ["Ir", 2.884, 3.226, 21.005], ["Ir", 2.884, 0.496, 21.106], ["Ir", 4.806, 15.511, 21.206], ["Ir", 4.806, 12.841, 21.397], ["Ir", 4.806, 10.172, 21.683], ["Ir", 0.961, 7.454, 22.043], ["Ir", 0.961, 4.705, 22.253], ["Ir", 0.961, 1.969, 22.398], ["Ir", 2.884, 16.978, 22.522], ["Ir", 2.884, 14.29, 22.676], ["Ir", 2.884, 11.616, 22.904], ["Ir", 2.884, 8.92, 23.201], ["Ir", 2.884, 6.186, 23.475], ["Ir", 2.884, 3.445, 23.662], ["Ir", 2.884, 0.723, 23.808], ["Ir", 4.806, 15.748, 23.96], ["Ir", 4.806, 13.065, 24.155], ["Ir", 4.806, 10.377, 24.398], ["Ir", 0.961, 7.665, 24.683], ["Ir", 0.961, 4.927, 24.911], ["Ir", 0.961, 2.199, 25.088], ["Ir", 2.884, 17.213, 25.257], ["Ir", 2.884, 14.517, 25.435], ["Ir", 2.884, 11.827, 25.65], ["Ir", 2.884, 9.128, 25.904], ["Ir", 2.884, 6.402, 26.138], ["Ir", 2.884, 3.67, 26.338], ["Ir", 2.884, 0.951, 26.519], ["Ir", 4.806, 15.971, 26.702], ["Ir", 4.806, 13.276, 26.905], ["Ir", 4.806, 10.581, 27.129], ["Ir", 0.961, 7.869, 27.361], ["Ir", 0.961, 5.145, 27.586], ["Ir", 0.961, 2.423, 27.779], ["Ir", 2.884, 17.438, 27.973], ["Ir", 2.884, 14.737, 28.168], ["Ir", 2.884, 12.04, 28.38]], "upper_crystal": {"fills_the_heights_above_A": 28.493, "vectors_A": [[3.845, 0.0, 0.0], [-1.9225, 17.7245, 0.0], [0.0, -2.7108, 0.2085]], "atoms_A": [["Ir", 0.961, 2.03, 22.341]]}}, "notes_on_the_results": {"doubts": ["Few or none of the search's random starts led straight to this form, so a lower one may well exist.", "An atom moved by 0.7 Å in the last relaxation, so this form differs from the bicrystal's.", "In the transmission's longer slab r²SCAN leaves a force of 0.15 eV/Å on a relaxed atom."]}, "run_times": ["r²SCAN relaxation between two leads, in our DFT code (197 atoms): 127 s on one H100.", "r²SCAN transmission in our DFT code (273 atoms): 595 s on one H100.", "PBEsol transmission in our DFT code (273 atoms): 626 s on one H100.", "LAK transmission in our DFT code (273 atoms): 650 s on one H100.", "PBEsol+SOC transmission in our DFT code (273 atoms): 3,756 s on one H100."]}